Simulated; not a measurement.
{"material": "amorphous Si₅₀Ge₂₂Ti₂₂Ba₆ oxide", "nominal_atomic_percent": {"Ba": 2.04, "Ge": 7.48, "O": 65.99, "Si": 17.01, "Ti": 7.48}, "how_its_cells_were_made": "The learned potential PET-MAD-S 1.6 cooled 6 melts of about 100 atoms (starting temperature 3800 to 4400 K) at 83 to 98 K/ps, with its pressure corrected to DFT's, to 45% of their starting temperature, and then to 300 K in a few ps. VASP, in r²SCAN+rVV10 without spin, then relaxed each glass's atoms and volume at 0 K. Springs kept the hot anions from pairing. So fast a quench leaves more disorder than a real glass has, and the composition may really crystallise or unmix.", "cell": "Number 4 of 6. One cell's values scatter about the glass's.", "atoms_in_the_cell": {"Ba": 2, "Ge": 8, "O": 66, "Si": 17, "Ti": 7}, "structure": {"method": "A learned potential's quench, last relaxed in r²SCAN+rVV10 by our DFT code.", "cubic_cell_side_angstrom": 11.345, "positions_angstrom": {"Ba": [[1.58, 10.08, 1.73], [3.0, 6.61, 3.86]], "Ge": [[6.19, 6.11, 0.96], [10.71, 4.92, 3.22], [1.19, 4.01, 7.11], [3.21, 0.57, 4.22], [0.62, 0.17, 9.85], [7.1, 1.58, 0.27], [0.35, 6.6, 0.79], [5.89, 5.32, 9.17]], "O": [[3.76, 6.71, 6.31], [3.91, 8.64, 10.87], [6.21, 11.19, 3.21], [7.82, 3.08, 0.72], [10.01, 9.87, 2.16], [2.3, 10.45, 4.47], [9.99, 5.34, 4.74], [6.62, 10.86, 8.17], [3.69, 0.34, 2.52], [3.36, 6.02, 10.8], [8.46, 3.39, 5.82], [4.68, 0.89, 5.1], [7.33, 1.18, 5.21], [1.87, 0.87, 10.86], [0.23, 2.88, 11.02], [7.42, 8.54, 7.05], [0.77, 0.14, 6.48], [0.37, 8.68, 3.87], [5.32, 6.89, 8.75], [1.38, 2.04, 1.85], [8.2, 0.25, 0.54], [0.14, 5.54, 10.77], [2.79, 3.56, 6.67], [0.98, 4.12, 8.82], [8.86, 9.22, 10.33], [0.76, 5.55, 6.33], [9.61, 1.04, 6.57], [2.17, 1.93, 4.33], [10.4, 10.44, 4.84], [3.77, 8.51, 2.17], [1.8, 5.69, 1.54], [10.91, 6.42, 2.38], [6.12, 7.84, 0.82], [7.39, 6.2, 5.31], [11.2, 1.2, 8.69], [4.93, 1.54, 7.83], [9.68, 4.05, 9.66], [0.77, 4.0, 3.68], [10.92, 10.92, 11.13], [5.29, 10.3, 0.91], [9.65, 3.9, 2.31], [4.74, 4.18, 8.58], [2.34, 7.74, 8.98], [1.42, 10.14, 9.14], [1.51, 7.88, 0.18], [11.0, 8.17, 9.02], [3.19, 3.84, 2.7], [9.99, 7.41, 6.26], [5.68, 1.52, 1.28], [6.27, 10.17, 5.57], [1.17, 8.77, 6.86], [6.44, 1.47, 10.03], [7.51, 1.95, 7.76], [4.75, 9.19, 7.38], [5.64, 3.82, 5.84], [9.79, 5.16, 7.42], [8.81, 8.49, 4.07], [6.09, 5.12, 10.87], [2.87, 3.3, 0.03], [7.75, 5.63, 1.57], [7.19, 3.81, 3.32], [0.14, 2.76, 6.54], [10.35, 7.74, 0.26], [7.4, 4.88, 8.41], [8.95, 6.64, 9.53], [4.79, 5.62, 1.87]], "Si": [[4.76, 8.76, 0.94], [11.26, 4.13, 10.05], [8.26, 1.88, 6.34], [5.22, 0.15, 1.97], [1.05, 8.72, 8.46], [10.51, 5.88, 6.18], [11.12, 1.27, 7.05], [10.18, 9.29, 3.68], [8.93, 5.2, 8.78], [2.8, 7.5, 10.61], [1.91, 2.98, 3.11], [6.27, 9.68, 7.11], [6.35, 1.08, 8.48], [8.07, 4.08, 1.98], [1.63, 2.32, 0.26], [9.79, 7.9, 10.1], [6.14, 0.21, 4.78]], "Ti": [[8.29, 7.72, 5.64], [9.37, 10.23, 0.43], [3.29, 4.84, 0.98], [0.76, 9.96, 5.44], [7.17, 4.38, 5.06], [4.51, 3.19, 7.13], [4.0, 7.58, 7.72]]}}, "density": {"method": "The volume that VASP's r²SCAN+rVV10 gave after the learned potential's quench.", "known_error": "It was 4% from the measured density (root mean square) in 45 oxide glasses and dense films.", "g_per_cm3": 3.1}, "thermal_conductivity": {"method": "Calculated by the harmonic theory of Allen and Feldman, in r²SCAN+rVV10 without spin, by our plane-wave PAW DFT code. That relaxed the cell's atoms again at its volume, to 0.003 eV/Å, and found its force constants by perturbation theory, at 500 eV and Γ. They were interpolated to 4×4×4 wavevectors, with the long-ranged forces of the Born charges. A mode's diffusivity sums its couplings to the others by the heat flux, and we gave that sum's delta function a Gaussian's standard deviation of 1.3 meV, which is four spacings of the lower half of the modes. The modes have Bose–Einstein statistics, and the structure is frozen at every temperature. Anharmonicity, the long free paths of sound waves, any electrons' heat and a film's interfaces are left out.", "known_error": "It usually reads low, and it failed its check on films. For about 55 bulk oxide glasses at room temperature, it gave a median 0.8 of the measured value, and 0.65 to 1.1 for eight in ten. About a quarter of those were measured as diffusivities, which we multiplied by our own heat capacities. For 19 oxide and nitride films the median was 0.8 too, but that range was 0.5 to 1.6, and it predicted the changes between one laboratory's films no better than assuming none. In–Zn and In–Ga–Zn oxides read 0.45 to 0.75, and no oxide of Hf or Zr could be checked. Other temperatures are nearly unchecked, and the cold values can be much lower still, as Si₃N₄'s was at 100 K.", "at_300_k_w_per_m_k": 0.694, "along_x_y_and_z_at_300_k_w_per_m_k": [0.657, 0.659, 0.765], "by_temperature_w_per_m_k": {"100 K": 0.406, "150 K": 0.524, "200 K": 0.6, "250 K": 0.653, "300 K": 0.694, "400 K": 0.75, "500 K": 0.786, "600 K": 0.81}}, "dielectric_response": {"method": "Perturbation theory in r²SCAN+rVV10 by our DFT code, on a shifted 2×2×2 mesh, with the ions' part from the harmonic modes at Γ. One soft mode can dominate that part in a cell.", "known_error": "These weren't themselves checked against measurements. In 356 oxide cells both constants were a median 2% above those of a method in VASP, whose static constant erred by about 25% against measured oxides. That one was 1.6 to 1.8 times too high for five of nine films with much La or Zr, and only 0.4 to 0.6 of the four highest measured constants, those of Nb₂O₅, SrTa₂O₆, LaLuO₃ and a bismuth borate.", "electronic_dielectric_constant": 2.74, "static_dielectric_constant": 6.77, "mean_born_charges_e": {"Ba": 2.6, "Ge": 3.54, "O": -1.8, "Si": 3.37, "Ti": 3.97}}, "run_times": ["r²SCAN+rVV10 relaxation, perturbation theory with a field and Allen–Feldman sums in our DFT code (100 atoms): 490 s on 16 vCPUs (AMD EPYC)."]}